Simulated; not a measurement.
{"formula": "BaAcInS4", "space_group": "P2_1/m", "property": "electric field gradients and quadrupole couplings", "method": {"name": "r²SCAN+rVV10", "program": "dft", "known_error": "In our tests on 74 crystals, 83 quadrupole couplings of various elements lay typically 10% from the measured ones, and within 25% four times in five, though small ones can be far off."}, "notes": ["The gradients are for atoms at rest. Vzz is the tensor's principal value of largest size. A coupling is the size of eQVzz/h, for the isotope's tabulated quadrupole moment Q (Stone, IAEA, INDC(NDS)-0833, 2021). A site's number counts its element's sites in the structure's order.", "Spin–orbit coupling is left out, which can move the gradients at and beside In. In our tests it moved some heavy elements' by next to nothing, and Bi's in Bi₂Se₃ by over half.", "We haven't compared a gradient at Ac with measurement, so the known error doesn't cover it.", "The remaining notes are on the crystal's structure and ground state.", "The gap in r²SCAN+rVV10 is typically 20 to 30% too narrow, by our tests."], "caution": "Some of these results are doubtful; see the notes after them.", "values": {"sites": {"Ba": {"Vzz_1e21_V_per_m2": -5.82, "asymmetry": 0.33, "isotope": "137Ba", "quadrupole_coupling_size_MHz": 33.2, "highest_NQR_line_MHz": 16.9}, "In": {"Vzz_1e21_V_per_m2": -4.67, "asymmetry": 0.33, "Vzz_axis": "along a", "isotope": "115In", "quadrupole_coupling_size_MHz": 87.2, "highest_NQR_line_MHz": 14.4}, "Ac": {"Vzz_1e21_V_per_m2": -22.9, "asymmetry": 0.96}, "S1": {"Vzz_1e21_V_per_m2": 9.4, "asymmetry": 0.13, "isotope": "33S", "quadrupole_coupling_size_MHz": 15.8, "highest_NQR_line_MHz": 7.91}, "S2": {"Vzz_1e21_V_per_m2": 7.93, "asymmetry": 0.25, "isotope": "33S", "quadrupole_coupling_size_MHz": 13.3, "highest_NQR_line_MHz": 6.73}, "S3": {"Vzz_1e21_V_per_m2": 6.89, "asymmetry": 0.31, "isotope": "33S", "quadrupole_coupling_size_MHz": 11.6, "highest_NQR_line_MHz": 5.87}}}, "structure": {"cell": {"a": 7.029, "b": 6.854, "c": 8.624, "beta": 107.74}, "sites": [["Ba", "2e", 0.2435, 0.25, 0.4379], ["In", "2e", 0.7334, 0.25, 0.8099], ["Ac", "2e", 0.2732, 0.25, 0.9423], ["S", "2e", 0.9332, 0.25, 0.6263], ["S", "2e", 0.939, 0.25, 0.0945], ["S", "4f", 0.4886, 0.5138, 0.7609]], "relaxed_in": "r²SCAN+rVV10", "starting_structure": "a calculated one from the Alexandria database"}, "ground_state": {"method": "r²SCAN+rVV10", "program": "dft", "energy_above_hull_meV_per_atom": 64, "magnetic_order": "none"}, "notes_on_the_results": {"notes": ["By Löwdin's projections, In's p orbital along the axis of Vzz holds 0.58 electrons, and the two across it 0.56 each on average. These counts move charge from anions to cations, so they compare only between sites with like neighbours, and to about 0.03 electron. In our tests an imbalance of under 0.2 electron followed the gradient poorly.", "Where the asymmetry is near 1, Vzz's sign and axis say little."]}, "run_times": {"this_property": ["r²SCAN+rVV10 single point with electric field gradients (14 atoms, 96 k-points): 13 s on 16 vCPUs (Intel Xeon).", "r²SCAN+rVV10 single point (14 atoms, 96 k-points): 24 s on 16 vCPUs (Intel Xeon).", "Together these used 9.9 vCPU-minutes."]}}